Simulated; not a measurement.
{"material": "amorphous Zr₅₀Si₂₂Hf₂₀La₈ oxide", "family": "amorphous high-κ oxides", "design": {"base": "Zr", "second": "Hf", "second_percent": 20, "third": "Si", "third_percent": 22, "fourth": "La", "fourth_percent": 8, "nitrogen": 0}, "nominal_atomic_percent": {"Hf": 6.76, "La": 2.7, "O": 66.22, "Si": 7.43, "Zr": 16.89}, "method": "One cell of this glass, which learned potentials quenched from the melt and DFT then relaxed. One cell's values scatter about the glass's. Springs kept the hot anions from pairing. So fast a quench leaves more disorder than a real glass has, and the composition may really crystallise or unmix. VASP then calculated the cells in r²SCAN+rVV10 at one k-point, without spin. A cell counts as relaxed if no force is over 0.15 eV/Å. A learned potential proposes how the ions follow a strain or a field, and directions in which it slides are pinned. That can leave one cell's modulus a fifth too high. The moduli are Voigt's averages, an upper bound. Neighbours are counted within 1.32 times the cation's usual distance to its three nearest anions, and their means are over the cations. The mean bond length averages each kind of bond's median. The formation energy is from the elements' crystals and molecules, whose runs had their own cutoff and k-meshes, with no correction. The electrons' responses are plain r²SCAN's. The spectrum is of independent electrons on a finer mesh, with the empty bands raised by HSE06's shift. Tauc's line is fitted where α is 30,000 to 200,000 per cm, and no gap is given where it ends well below the cells' lowest transitions. The index is at 633 nm, from ε∞ in a finite field, with that spectrum's dispersion.", "check_against_measurements": {"summary": "Against measurements on dense films and bulk glasses of oxides and oxynitrides, this method's mean error, and its root-mean-square error in a change, were: density 1% low and 5% (45 cases); Young's modulus 18% low and 21% (29 cases); index 1% high and 3% (34 cases); dielectric constant κ 3% low and 37% (76 cases); Tauc gap 13% low and 23% (31 cases, and 1 with no value). Over amorphous materials of all sorts, they were 1% high and 2% for 50 bond lengths, and 1% high and 13% for 53 coordination numbers. No formation energy or thermal conductivity was compared.", "properties": {"density": {"bar": "met", "least_change_taken_as_resolved": "12%"}, "Young's modulus": {"bar": "missed, with an error in a change of 21% (23% among films), against a bar of 11% and 64% for predicting no change", "least_change_taken_as_resolved": "26%"}, "refractive index": {"bar": "missed, with an error in a change of 4.1% among films, against a bar of 3.5% and 19% for predicting no change", "least_change_taken_as_resolved": "7%"}, "dielectric constant κ": {"bar": "missed, with an error in a change of 37% (45% among films), against a bar of 15% and 90% for predicting no change", "least_change_taken_as_resolved": "57%"}, "Tauc gap": {"bar": "missed, with an error in a change of 23%, against a bar of 9% and 39% for predicting no change", "least_change_taken_as_resolved": "26%"}, "mean bond length": {"bar": "missed, with an error in a change of 2.7% among films, against a bar of 2% and 22% for predicting no change", "least_change_taken_as_resolved": "4%"}, "mean coordination number": {"bar": "missed, with an error in a change of 13% (15% among films), against a bar of 10% and 69% for predicting no change", "least_change_taken_as_resolved": "17%"}}}, "known_limit": "In the comparison with measurements, five of nine films with much La or Zr had a calculated κ of 1.6 to 1.8 times the measured one, though two of LaLuO₃ had a third too little. So a rise in κ that comes from adding either may not be real.", "atoms_in_the_cell": {"Hf": 7, "La": 4, "O": 68, "Si": 7, "Zr": 17}, "density_g_per_cm3": 5.783, "youngs_modulus_gpa": 122.138, "mean_coordination": 6.057, "mean_bond_length_angstrom": 2.119, "formation_energy_ev_per_atom": -3.56, "bulk_modulus_gpa": 96.4, "shear_modulus_gpa": 47.383, "failures": [], "structure_from_the_learned_potential": {"cubic_cell_side_angstrom": 11.05, "positions_angstrom": {"Hf": [[8.689, 6.812, 4.252], [6.441, 4.894, 2.583], [6.488, 10.261, 2.782], [10.024, 4.913, 10.755], [0.14, 3.702, 4.839], [8.976, 2.214, 1.98], [2.091, 0.317, 4.866]], "La": [[0.666, 6.51, 2.574], [2.968, 4.184, 10.142], [8.16, 10.718, 10.03], [5.252, 2.055, 7.976]], "O": [[3.202, 0.089, 10.9], [2.03, 2.218, 8.698], [0.768, 4.544, 6.711], [3.94, 10.842, 8.505], [3.081, 5.427, 5.882], [8.262, 5.912, 10.677], [1.145, 7.137, 6.028], [10.852, 1.105, 8.325], [2.488, 10.446, 2.909], [9.833, 8.421, 5.293], [9.618, 2.768, 3.903], [9.866, 2.77, 6.5], [8.063, 4.84, 6.905], [4.737, 9.013, 2.488], [0.159, 10.723, 4.526], [1.208, 10.61, 6.8], [5.802, 4.345, 0.662], [4.6, 2.467, 10.086], [7.673, 9.033, 3.99], [9.682, 7.904, 2.695], [3.482, 2.911, 1.273], [6.796, 3.853, 9.162], [4.531, 8.919, 10.294], [5.093, 3.566, 3.486], [7.744, 6.442, 2.483], [5.641, 10.787, 4.609], [8.768, 0.043, 5.273], [4.687, 5.941, 2.651], [10.869, 10.014, 1.828], [2.213, 6.134, 8.293], [5.641, 5.504, 6.157], [7.228, 2.968, 2.292], [7.579, 4.929, 4.323], [1.058, 1.28, 1.268], [5.232, 0.89, 2.144], [7.31, 9.456, 1.104], [4.311, 4.344, 8.13], [10.24, 5.538, 4.386], [0.968, 1.922, 5.523], [3.27, 9.364, 4.922], [7.565, 7.29, 5.994], [6.628, 6.64, 8.355], [10.767, 6.635, 0.421], [2.634, 5.512, 1.265], [4.309, 3.142, 5.954], [8.31, 0.323, 2.707], [9.966, 3.863, 1.301], [7.731, 1.517, 8.44], [4.117, 8.244, 7.333], [2.195, 7.824, 10.963], [5.857, 0.222, 10.394], [3.019, 1.772, 3.687], [0.537, 10.485, 10.399], [7.711, 2.193, 10.945], [6.66, 2.169, 5.688], [9.706, 0.901, 0.449], [1.505, 4.375, 3.575], [10.632, 7.482, 8.526], [4.231, 6.248, 10.208], [1.618, 9.006, 8.654], [6.479, 10.026, 7.248], [2.589, 7.785, 2.756], [9.573, 9.938, 7.438], [9.347, 8.784, 10.611], [9.427, 3.455, 9.317], [3.75, 0.707, 6.06], [6.154, 7.09, 0.553], [0.643, 4.347, 9.75]], "Si": [[4.467, 10.51, 10.075], [6.978, 6.05, 6.906], [3.323, 9.093, 3.321], [0.039, 0.133, 0.757], [1.787, 5.863, 6.759], [4.338, 4.642, 6.543], [7.957, 2.781, 9.402]], "Zr": [[8.198, 7.671, 0.896], [6.278, 5.685, 10.07], [4.992, 1.768, 4.529], [10.378, 0.664, 6.297], [3.339, 4.294, 2.746], [5.752, 2.296, 0.617], [8.024, 9.44, 6.142], [1.662, 0.201, 8.774], [4.032, 7.215, 1.063], [0.276, 8.275, 10.246], [3.277, 7.744, 9.034], [0.202, 3.111, 8.214], [2.973, 0.99, 1.688], [8.127, 3.412, 5.485], [4.629, 9.928, 6.488], [9.66, 9.892, 3.486], [0.141, 8.57, 7.008]]}}, "structure_relaxed_by_dft": {"cubic_cell_side_angstrom": 11.004, "positions_angstrom": {"Hf": [[8.643, 6.808, 4.231], [6.429, 5.012, 2.412], [6.465, 10.158, 2.736], [10.003, 4.886, 10.664], [0.127, 3.682, 4.845], [8.955, 2.215, 1.912], [2.084, 0.348, 4.901]], "La": [[0.639, 6.402, 2.558], [2.983, 4.143, 10.122], [8.106, 10.609, 9.826], [5.205, 2.061, 7.895]], "O": [[3.206, 0.05, 10.918], [2.039, 2.199, 8.658], [0.74, 4.552, 6.703], [3.948, 10.772, 8.513], [3.025, 5.422, 5.844], [8.241, 5.901, 10.565], [1.097, 7.133, 6.002], [10.791, 1.091, 8.292], [2.45, 10.403, 2.959], [9.772, 8.437, 5.269], [9.59, 2.764, 3.838], [9.774, 2.789, 6.444], [8.013, 4.897, 6.828], [4.674, 8.941, 2.514], [0.146, 10.776, 4.489], [1.18, 10.555, 6.765], [5.661, 4.284, 0.587], [4.604, 2.395, 10.031], [7.649, 8.915, 3.902], [9.695, 7.902, 2.714], [3.458, 2.852, 1.265], [6.756, 3.87, 9.068], [4.569, 8.848, 10.311], [5.151, 3.463, 3.321], [8.152, 6.113, 2.339], [5.746, 10.637, 4.684], [8.706, 0.075, 5.179], [4.614, 5.894, 2.76], [10.813, 9.994, 1.798], [2.21, 6.132, 8.275], [5.554, 5.605, 6.176], [7.271, 3.088, 2.202], [7.337, 5.085, 4.301], [1.002, 1.303, 1.266], [5.219, 0.85, 2.241], [7.262, 9.279, 1.112], [4.262, 4.308, 8.072], [10.121, 5.469, 4.476], [0.978, 1.945, 5.603], [3.248, 9.33, 4.963], [7.503, 7.343, 5.976], [6.59, 6.673, 8.36], [10.668, 6.629, 0.43], [2.622, 5.441, 1.298], [4.334, 3.188, 5.824], [8.235, 0.32, 2.635], [10.028, 3.809, 1.236], [7.67, 1.52, 8.363], [4.143, 8.175, 7.318], [2.191, 7.773, 10.963], [5.865, 0.189, 10.454], [2.996, 1.795, 3.693], [0.564, 10.448, 10.346], [7.661, 2.226, 10.875], [6.684, 2.21, 5.576], [9.622, 0.879, 0.359], [1.482, 4.34, 3.584], [10.588, 7.461, 8.498], [4.243, 6.241, 10.204], [1.633, 8.965, 8.623], [6.476, 10.0, 7.353], [2.514, 7.734, 2.804], [9.443, 9.938, 7.397], [9.339, 8.769, 10.559], [9.381, 3.452, 9.237], [3.792, 0.719, 6.05], [6.173, 6.795, 0.855], [0.665, 4.34, 9.682]], "Si": [[4.478, 10.445, 10.087], [6.921, 6.106, 6.891], [3.267, 9.036, 3.367], [0.003, 0.149, 0.714], [1.751, 5.87, 6.747], [4.301, 4.656, 6.49], [7.906, 2.781, 9.331]], "Zr": [[8.309, 7.585, 0.917], [6.266, 5.639, 10.039], [5.042, 1.738, 4.458], [10.276, 0.701, 6.261], [3.344, 4.208, 2.791], [5.714, 2.251, 0.655], [7.902, 9.469, 6.053], [1.659, 0.198, 8.722], [3.985, 7.14, 1.146], [0.31, 8.253, 10.212], [3.299, 7.711, 9.021], [0.206, 3.095, 8.156], [2.902, 0.968, 1.709], [8.076, 3.536, 5.335], [4.641, 9.873, 6.506], [9.631, 9.883, 3.461], [0.092, 8.564, 6.97]]}}, "run_times": ["melt and quench on the learned potential PET-MAD-S 1.6 (with VASP's single points, to correct its pressure), 6 runs (98 to 103 atoms): 5,710 to 9,492 s each on 4 vCPUs (AMD EPYC).", "r²SCAN+rVV10 relaxation in VASP, 6 runs (98 to 103 atoms): 299 to 1,756 s each on 16 vCPUs (AMD EPYC, Intel Xeon).", "r²SCAN response to a field in VASP, 4 runs (98 to 101 atoms): 2,579 to 4,920 s each on 16 vCPUs (AMD EPYC).", "r²SCAN+rVV10 force constants in VASP, 4 runs (98 to 101 atoms): 717 to 1,336 s each on 16 vCPUs (AMD EPYC, Intel Xeon).", "r²SCAN+rVV10 elastic constants in VASP, 6 runs (98 to 103 atoms): 1,026 to 1,840 s each on 16 vCPUs (AMD EPYC).", "HSE06 levels in VASP, 4 runs (98 to 101 atoms): 197 to 448 s each on 16 vCPUs (AMD EPYC, Intel Xeon).", "r²SCAN optical spectrum in VASP, 4 runs (98 to 101 atoms): 512 to 1,017 s each on 16 vCPUs (AMD EPYC, Intel Xeon)."]}